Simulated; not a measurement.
{"step": "CH3CCH3* → CH3CCH2* + H*", "face": "γ-TiAl(110)", "about": "Part of a network of reactions for the thermal atomic layer deposition of TiAl on itself. The slab was cut from the crystal at rev-vdW-DF2's lattice (a = 2.808, c = 4.064 Å), and is 8.4 Å thick, with its lowest 57% of atoms held and Al outermost. Its indices are those of the usual four-atom cell, whose a is √2 times that one. In rev-vdW-DF2 it had the lowest surface energy, by only 1 to 3%, of 8 endings of 5 low-index faces that aren't polar, each in its smallest cell, at chemical potentials midway between those of the film's equilibria with its two neighbouring solids. In rev-vdW-DF2's tests of this slab with Cl, CO and an adatom, a finer k-mesh than the energies' moved an energy of adsorption by up to 0.02 eV (1.3%), a wider cell (where the site was the same) by 0.02 eV (1.4%), and more held layers by 0.09 eV (6.0%), where the percentages are of those energies' mean size. The film is taken to be this form of the crystal, though it may grow in another, or be amorphous. The clean slab has no moment in rev-vdW-DF2, but r²SCAN+rVV10 has a magnetic state that is 5 meV an atom lower, which isn't used.", "method": "Plane-wave PAW DFT in our DFT code. rev-vdW-DF2 made the structures and vibrations, from starts that learned potentials proposed, and r²SCAN+rVV10, optB88-vdW and RPBE are single points on those structures. optB88-vdW is close kin to rev-vdW-DF2, so their agreement shows little, and RPBE has no dispersion, so it binds large fragments too weakly. A star marks what is adsorbed. Each fragment is alone in its cell on a clean face, where a film that grows is crowded and rough. Energies are electronic, with no zero-point energy unless they say so. The slab is Al48Ti36, with its lowest 48 atoms held, in a cell of 1.37 nm² by 25 Å, with a dipole correction. Its k-mesh is 2×2 shifted for structures and 3×3 for energies, which are extrapolated from a Gaussian smearing of 0.2 eV. Each energy had a search for lower electronic states. rev-vdW-DF2's also tested for a magnet, and the other methods have spin only where it found one. Wavenumbers are with the slab held still, so by the reduced mass the stretch of a bond to one of its atoms is too low, by up to about half where that atom is much the lighter. Reactants and products are each at their lowest found, and apart, from runs that aren't among those timed here. Atoms count as bonded within 1.22 times the sum of their covalent radii plus 0.1 Å, and hollows of different stacking aren't told apart.", "search": "The learned potential PET-MAD began 18 scans and 40 guesses with the bonds half made, and refined the lowest, which it also tried at 24 other places. Another learned potential climbed from 32 copies of the lowest tops. DFT tried 4 of the lowest paths, and a lower one may exist. Moves between sites and conformers are taken to be faster than the step. One calculator jumped between all these structures, which is the likely cause of any warning on its trajectory's energy.", "known_errors": ["Against 15 barriers of small molecules on Ru, Rh, Ir and NiAl, derived from measurements (three are those of functionals that match molecular beams, one of them RPBE), the mean absolute error was 0.41 eV (46% of the mean size) in rev-vdW-DF2, 0.50 (55%) in r²SCAN+rVV10, 0.35 (39%) in optB88-vdW and 0.16 (18%) in RPBE. On average rev-vdW-DF2 put the 7 from the gas 0.56 eV (77%) too low, the 5 splittings on the surface 0.29 eV (31%) too low and the 3 recombinations 0.28 eV (22%) too high. In rev-vdW-DF2, 29 differences between them of over 0.2 eV (0.87 on average) were 58% off, and 86% had the right sign. So rev-vdW-DF2 missed our pass mark (0.2 eV and 25%, with differences under 50% off and 85% right in sign). RPBE met it. Trends between faces are barely tested. No measured case had a halogen, a precursor or a large ligand, or was on Mo or a silicide.", "A random 162 steps were searched again on PET-MAD alone, about three times as hard and from another seed. In rev-vdW-DF2 its top was over 0.1 eV lower (about 14% of a typical barrier) in 24, and that much higher in 11. Only 10 of the lower ones were converged saddles that lead to the products, and those were at most 0.5 eV lower.", "As a test of the program alone, VASP made r²SCAN+rVV10 single points on the same structures for 1099 steps of smaller fragments without spin. Its barriers differed from our DFT code's by a mean 0.004 eV (0.6% of their mean size), and by at most 0.03."], "outcome": "The top is a saddle that was converged on DFT's forces, with a negative curvature along its mode. DFT relaxations from its two sides gave the structures before and after it. Those could stop at 0.05 eV/Å, so either may be a shelf and no true minimum.", "top_above_the_reactants_eV": {"rev-vdW-DF2": 0.89, "r²SCAN+rVV10": 0.88, "optB88-vdW": 1.05, "RPBE": 1.29, "range": "0.41 eV, 40% of their mean size (0.17 eV without RPBE)"}, "reaction_energy_eV": {"rev-vdW-DF2": -0.57, "r²SCAN+rVV10": -0.66, "optB88-vdW": -0.44, "RPBE": -0.11, "range": "0.55 eV, 124% of their mean size (0.22 eV without RPBE)", "signs": "agree"}, "rates": {"about": "By transition-state theory, at kT/h over the highest in free energy of the top and the two sides, with no tunnelling, diffusion or count of equivalent paths. Where two fragments meet, a constant is per site, and is to be multiplied by both coverages. The adsorbate's atoms vibrate harmonically on a rigid slab, with imaginary modes and those under 50 cm⁻¹ raised to that, which understates the entropy of what is loosely bound.", "°C": [200, 300, 400], "forward": {"rev-vdW-DF2_zero_point_change_to_the_top_eV": -0.21, "rev-vdW-DF2_prefactor_over_the_top_at_300_°C_per_s": "6.8e+12", "log10_rate_constant_per_s": {"rev-vdW-DF2": [5.5, 6.9, 7.8], "r²SCAN+rVV10": [5.6, 7.0, 7.9], "optB88-vdW": [3.8, 5.4, 6.6], "RPBE": [1.2, 3.3, 4.8], "range": [4.4, 3.7, 3.1], "range_without_RPBE": [1.8, 1.6, 1.3]}}, "backward": {"rev-vdW-DF2_zero_point_change_to_the_top_eV": -0.05, "rev-vdW-DF2_prefactor_over_the_top_at_300_°C_per_s": "5.1e+13", "log10_rate_constant_per_s": {"rev-vdW-DF2": [-1.4, 1.3, 3.3], "r²SCAN+rVV10": [-2.3, 0.6, 2.6], "optB88-vdW": [-1.8, 1.0, 3.0], "RPBE": [-0.8, 1.8, 3.7], "range": [1.5, 1.2, 1.1], "range_without_RPBE": [0.9, 0.7, 0.7]}}}, "in_rev-vdW-DF2": {"apart": {"CH3CCH3*": "C to 2 Al", "CH3CCH2*": "C to 1 Al and 2 Ti; H to 1 Ti; C to 2 Al and 1 Ti", "H*": "H to 1 Al and 2 Ti"}, "along_the_path": {"before": {"eV_against_the_top_on_the_structures_mesh": -0.47, "parting_C6–H7_Å": 1.1, "bonded": "C to 2 Al and 2 Ti"}, "top": {"eV_against_the_top_on_the_structures_mesh": 0.0, "parting_C6–H7_Å": 1.55, "bonded": "C to 2 Al and 2 Ti; C to 1 Ti; H to 1 Ti"}, "after": {"eV_against_the_top_on_the_structures_mesh": -0.91, "parting_C6–H7_Å": 2.35, "bonded": "C to 2 Al and 2 Ti; C to 2 Al and 1 Ti; H to 1 Al and 2 Ti"}}, "at_the_top": {"bonds_to_the_slab_Å": {"C5–Al(s)": [2.26, 2.27], "C5–Ti(s)": [2.29, 2.52], "C6–Ti(s)": [2.34], "H7–Ti(s)": [1.84]}, "own_bonds_Å": {"C1–H2": 1.11, "C1–H3": 1.1, "C1–H4": 1.11, "C1–C5": 1.56, "C5–C6": 1.5, "C6–H8": 1.11, "C6–H9": 1.11}, "bader_charge_e": -1.95, "bader_charges_e": {"C1": 0.01, "H2": -0.01, "H3": -0.01, "H4": -0.01, "C5": -1.22, "C6": -0.24, "H7": -0.42, "H8": -0.03, "H9": -0.04}, "work_function_eV": {"clean": 4.29, "with_it": 4.0}, "d_band_centre_of_the_bonded_atoms_when_clean_eV": 1.13, "largest_move_of_a_slab_atom_Å": 0.24, "wavenumbers_cm-1": "1044i 75 153 162 226 270 286 293 359 490 760 872 975 987 1026 1040 1080 1345 1404 1416 1420 1480 2788 2815 2867 2911 2991", "structure_Å": "C1 0.00 0.00 2.03; H2 0.89 -0.22 2.66; H3 0.02 1.07 1.79; H4 -0.89 -0.19 2.67; C5 -0.03 -0.92 0.78; C6 -0.05 -2.34 1.25; H7 -0.03 -3.52 0.24; H8 0.83 -2.67 1.84; H9 -0.95 -2.65 1.83; Ti(s) -0.02 -2.25 -1.09; Ti(s) -0.03 0.54 -1.27; Al(s) 2.12 -0.79 0.06; Al(s) -2.16 -0.77 0.07"}}, "run_times": ["a search for a fragment's poses with the learned potential PET-MAD (93 atoms): 463 s on 16 vCPUs (AMD EPYC).", "a search for a step's saddles with the learned potential PET-MAD (93 atoms): 955 s on 16 vCPUs (AMD EPYC).", "rev-vdW-DF2 search for a saddle and its ends in our DFT code, with the learned potential PET-MAD choosing the steps, 2 runs (93 atoms): 520 to 950 s each on 16 vCPUs (AMD EPYC, Intel Xeon).", "rev-vdW-DF2 relaxation of a slab in our DFT code (84 atoms): 24 s on 16 vCPUs (AMD EPYC).", "rev-vdW-DF2 single point on a slab in our DFT code, with a search for lower electronic states, 3 runs (84 to 93 atoms): 22 to 447 s each on 16 vCPUs (AMD EPYC).", "r²SCAN+rVV10 single point on a slab in our DFT code, with a search for lower electronic states, 2 runs (84 to 93 atoms): 85 to 140 s each on 16 vCPUs (AMD EPYC).", "optB88-vdW single point on a slab in our DFT code, with a search for lower electronic states, 2 runs (84 to 93 atoms): 35 to 49 s each on 16 vCPUs (AMD EPYC).", "RPBE single point on a slab in our DFT code, with a search for lower electronic states, 2 runs (84 to 93 atoms): 26 to 35 s each on 16 vCPUs (AMD EPYC).", "searches for saddles and their ends with a learned potential, and not DFT (93 atoms): 42 s on one shared H100.", "rev-vdW-DF2 force constants of an adsorbate by finite differences in our DFT code, 2 runs (93 atoms): 425 to 434 s each on 16 vCPUs (AMD EPYC, Intel Xeon)."]}